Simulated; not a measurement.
{"formula": "Li2Mg3Si2", "space_group": "R3m", "property": "refractive index and optical absorption", "method": {"name": "r²SCAN by independent particles, moved to HSE06's gap, without excitons, local fields, phonons or spin–orbit coupling", "program": "dft", "known_error": "In our tests on 54 crystals with direct gaps over 1.2 eV, it missed the refractive index measured below the gap by 3% on average, while Abbe numbers were about a quarter too high, and absorption near the edge was often only half the measured."}, "notes": ["Coordinates of k are in the reciprocal axes of the conventional cell."], "caution": "Some of these results are doubtful; see the notes after them.", "structure": {"cell": {"a": 4.482, "c": 22.063}, "sites": [["Li", "3a", 0, 0, 0], ["Li", "3a", 0, 0, 0.3773], ["Mg", "3a", 0, 0, 0.1201], ["Mg", "3a", 0, 0, 0.6167], ["Mg", "3a", 0, 0, 0.8628], ["Si", "3a", 0, 0, 0.2456], ["Si", "3a", 0, 0, 0.7399]], "relaxed_in": "r²SCAN", "starting_structure": "a calculated one from the Materials Project"}, "values": {"refractive_index_at_long_wavelengths": 3.73, "electronic_permittivity": 13.9, "refractive_index_at_589_nm": 4.74, "refractive_index_at_589_nm_by_polarisation": {"across c": 4.72, "along c": 4.79}, "birefringence_at_long_wavelengths": 0.059, "birefringence_at_589_nm": 0.073, "abbe_number": null, "onset_of_direct_absorption_at_1_per_μm_eV": 1.38, "onset_above_band_gap_eV": 1.0, "onset_of_direct_absorption_at_10_per_μm_eV": 2.23, "direct_absorption_at_589_nm_per_μm": 8.3, "efficiency_of_an_ideal_solar_cell_0.5_μm_thick_by_direct_absorption_percent": 3.9}, "ground_state": {"method": "r²SCAN", "program": "dft", "energy_above_hull_meV_per_atom": 11, "magnetic_order": "none"}, "notes_on_the_results": {"notes": ["Every transition is moved up by 0.16 eV, which makes the least direct gap 1.15 eV, as in HSE06. The band gap in HSE06 is 0.38 eV, and without phonons nothing is absorbed between the two.", "The transition across r²SCAN's least direct gap, at the zone-boundary point k = (0, 0.5, 1), is weak: its Kane energy 2|p|²/m is 0.09 eV, as a mean over polarisations (0.08 across c and 0.09 along c). That is summed over the 2 transitions within about 0.03 eV of the lowest. The first transition at that point whose mean Kane energy is 1 eV or more lies 0.55 eV higher.", "The polarisations' onsets lie close together: their spread, from where one reaches 1 per μm to where all do, is 0.02 eV.", "Up to 8 eV, the mean ε₂, smoothed by 0.1 eV, has a peak of 53 at 3.0 eV.", "Light of 589 nm lies above the direct gap, so the index there is the real part of a complex one, which we haven't tested and which can change fast with the wavelength. The mean index rises by 1.1235 from 656 to 486 nm, for an Abbe number of 3.3, which doesn't count, since the crystal absorbs at or near those wavelengths.", "Sunlight (AM1.5G) offers 67.2 mA/cm² above the band gap of 0.38 eV, of which a film 500 nm thick on a mirror, with no reflection at its front, absorbs 34.5 by direct transitions. With only the radiative loss of a perfect absorber with that gap, a film's efficiency would be 3.9%. With so indirect a gap a real film also absorbs with a phonon's help, as silicon does, and could be far more efficient.", "The onsets share the error of HSE06's gap. In our tests on 27 semiconductors to which it gave under 1 eV, HSE06 missed the measured gap by 0.2 eV on average.", "The remaining notes are on the crystal's structure and ground state.", "In r²SCAN, a gap as narrow as this crystal's is often half the real one, or less."]}, "run_times": {"this_property": ["HSE06 single point with band energies (7 atoms, 108 k-points, bands at 4 k-points): 20 s on 16 vCPUs (Intel Xeon 6975P-C).", "r²SCAN single point with independent-particle optics (7 atoms, 256 k-points, 48 bands, k·p interpolation between the k-points): 42 s on 4 vCPUs (Intel Xeon).", "r²SCAN single point with independent-particle optics (7 atoms, 256 k-points, 1 k-point for the optics, 11 empty bands): 10 s on 4 vCPUs (Intel Xeon).", "Together these used 8.8 vCPU-minutes."]}}